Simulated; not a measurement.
{"formula": "C11H13BrN2O2", "space_group": "P2_1", "property": "Bader charges", "method": {"name": "r²SCAN+rVV10, with Bader's analysis of the density", "program": "our DFT code", "known_error": "In our tests on over 100 crystals, our DFT code's and VASP's mean charges of an element differed by 0.01 e in the median, and by about 0.3 e at most, in perchlorates, where our DFT code's match a calculation with all the electrons."}, "notes": ["Sites are numbered by element in the order of the structure's list, and are given only where an element's atoms differ by 0.05 e or more.", "A Bader charge is not an oxidation state: in a salt it's usually smaller, and in an alloy it also counts how the atoms share the space.", "Our own script averages the atoms' charges, and gives any maximum of the density on a bond between two like atoms of a non-metal or metalloid to those atoms.", "The remaining notes are on the crystal's structure and ground state.", "In a crystal of molecules, the gap in r²SCAN+rVV10 was typically 35 to 45% narrower than by G₀W₀ in our tests."], "structure": {"cell": {"a": 7.499, "b": 5.329, "c": 14.343, "beta": 101.89}, "sites": [["C", "2a", 0.0126, 0, 0.1593], ["C", "2a", 0.0123, 0.7167, 0.8996], ["C", "2a", 0.1392, 0.3563, 0.8319], ["C", "2a", 0.1835, 0.793, 0.9493], ["C", "2a", 0.2036, 0.98, 0.1993], ["C", "2a", 0.2853, 0.1801, 0.164], ["C", "2a", 0.293, 0.7741, 0.2629], ["C", "2a", 0.3092, 0.4321, 0.8808], ["C", "2a", 0.3617, 0.843, 0.3679], ["C", "2a", 0.3316, 0.6472, 0.9388], ["C", "2a", 0.5, 0.0534, 0.382], ["H", "2a", 0.1141, 0.7692, 0.4062], ["H", "2a", 0.1452, 0.0782, 0.3906], ["H", "2a", 0.1252, 0.1912, 0.7867], ["H", "2a", 0.1822, 0.4725, 0.0669], ["H", "2a", 0.2005, 0.961, 0.9928], ["H", "2a", 0.1984, 0.6173, 0.2609], ["H", "2a", 0.2563, 0.9323, 0.4875], ["H", "2a", 0.271, 0.6379, 0.6488], ["H", "2a", 0.4279, 0.6776, 0.4045], ["H", "2a", 0.4119, 0.7008, 0.2388], ["H", "2a", 0.4275, 0.231, 0.1757], ["H", "2a", 0.4284, 0.3247, 0.8736], ["H", "2a", 0.4672, 0.7012, 0.9756], ["O", "2a", 0.3639, 0.5005, 0.6595], ["O", "2a", 0.4846, 0.2441, 0.4266], ["N", "2a", 0.1562, 0.3216, 0.1049], ["N", "2a", 0.2107, 0.9116, 0.4153], ["Br", "2a", 0.0553, 0.9097, 0.622]], "relaxed_in": "r²SCAN+rVV10", "starting_structure": "a measured one from the Crystallography Open Database"}, "values": {"mean_charges_e": {"C": 0.23, "H": 0.24, "O": -1.23, "N": -1.24, "Br": -0.72}, "charges_of_unlike_sites_e": {"C1": -0.03, "C2": 0.4, "C3": -0.03, "C4": -0.04, "C5": -0.02, "C6": 0.36, "C7": 0.03, "C8": -0.04, "C9": 0.31, "C10": -0.07, "C11": 1.71, "H1": 0.48, "H2": 0.49, "H3": 0.09, "H4": 0.47, "H5": 0.07, "H6": 0.06, "H7": 0.48, "H8": 0.61, "H9": 0.13, "H10": 0.04, "H11": 0.1, "H12": 0.03, "H13": 0.04, "N1": -1.34, "N2": -1.13}, "mean_basin_volumes_Å3": {"C": 9.5, "H": 4.9, "O": 18.1, "N": 13.2, "Br": 43.2}}, "ground_state": {"method": "r²SCAN+rVV10", "program": "our DFT code", "energy_above_hull_meV_per_atom": 155, "magnetic_order": "none"}, "notes_on_the_results": {"notes": ["The basins leave out 2% of the cell, where the density is under 0.001 electrons per bohr³."]}, "run_times": {"this_property": ["Our DFT code, r²SCAN+rVV10 single point with Bader charges (58 atoms, 80 k-points): 34 s on 16 vCPUs (AMD EPYC)."]}}